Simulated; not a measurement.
{"material": "Ho on 6H-SiC(000-1)", "family": "contacts to silicon carbide", "design": {"semiconductor": "6H-SiC", "face": "(000-1)", "contact": "Ho"}, "name": "Ho on 6H-SiC(000-1)", "semiconductor": "6H-SiC", "semiconductor_face": "(000-1)", "contact": "Ho", "contact_structure": "hcp", "contact_space_group": "P6_3/mmc", "spin": "none, so any magnetic order is left out", "terminating_element": null, "segregated_element": null, "method": "Periodic cells of alternating semiconductor and contact, each with two interfaces and its own orientation of the contact, which takes the strain. The learned potential PET-MAD chose each cell's endings and arrangement. Our DFT code then relaxed all but the semiconductor's middle in r²SCAN (PAW, 480 eV). A barrier joins r²SCAN's Fermi level to the bulk's HSE06 band edges through the electrostatic potential in that middle, with spin–orbit coupling in the valence edge. It is the named face's, and the interface energy is the mean of that face's and the opposite one's. The interface energy is against the bulk semiconductor and the strained contact, whose strain energy is the learned potential's, at the chemical potentials given, which are in the middle of any range that is left free, and against the pure element for any added atoms. That with no reservoir has each cell at the potentials that favour it least, of those that the two crystals allow. A relaxation has settled once its forces are under 0.12 eV/Å and the next step promises under 0.03 eV, or once they are under 0.35 eV/Å and two steps have gained under 0.03 eV.", "check_against_measurements": {"summary": "This method failed its comparison with measurements on such contacts. Against 8 published barriers of cleanly laid or reacted contacts on bare 6H-SiC, it was 0.39 eV off (root mean square), and 0.18 eV too high on average. Seven more, on oxygen-covered 3C-SiC, were 0.71 eV too low. Over all 15, the difference between two contacts was 0.51 eV off, which is worse than the 0.41 eV of predicting none, and had the right sign in only 12 of 23 pairs that differ by 0.2 eV or more. Most compounds, and interface energies, are unchecked. The calculated gaps are 0.11 to 0.14 eV under the measured ones in Hara's thesis (Kyoto University). So these values are this method's, and aren't known to be a real contact's.", "properties": {}}, "known_limit": "Where our DFT code holds a lanthanide's 4f shell in the core, it uses pslibrary's PAW files with an added f projector. That projector was set by agreement with VASP, so a repeat in VASP isn't wholly independent.", "notes": ["on this polar face the barrier is rough, as the potential's slope in the semiconductor's middle is followed in a straight line to the face", "the 4f electrons of Ho are held in the core, as for a trivalent atom", "every interface is clean and at 0 K; the search lets the outer 3 to 4 Å of each crystal mix, which for a reactive metal can take up most or all of the contact, as that may be only 11 Å thick", "the search is short and can miss the lowest arrangement, and the barriers have no image lowering or band bending", "the k-mesh is shifted to leave out the zone's centre, so states at a band's very edge aren't sampled; a negative barrier means that the Fermi level lies in the band, and its size is rough", "VASP supplied the band edges' small steps from the k-mesh to the true extrema, and the spin–orbit shift", "the learned potential was given Y in place of Ho", "the search could add or remove outer atoms, so the element that meets the contact needn't be the one that usually ends this face"], "caution": "Some of these results are doubtful; see the notes after them.", "electron_barrier_eV": 1.92, "hole_barrier_eV": 0.99, "hse06_band_gap_eV": 2.91, "interface_energy_J_per_m2": 0.7, "interface_energy_with_no_reservoir_J_per_m2": 0.79, "values_are": "means over the cells", "cells_without_a_result": 0, "barrier_standard_error_eV": 0.27, "barrier_standard_error_is": "from the 0.27 eV by which such a contact's cells usually scatter", "chemical_potentials_against_the_elements_eV": {"Si": -0.36, "C": -0.36, "Ho": 0.0}, "cells": [{"contact_face": "(0001)", "contact_strains_percent": [-1.5, -1.5], "area_angstrom2": 32.8, "formula": "C29Ho18Si30", "electron_barrier_eV": 1.92, "hole_barrier_eV": 0.99, "interface_energy_J_per_m2": 0.7, "rough_electron_barrier_at_the_opposite_face_eV": 1.34, "k_mesh": [6, 6, 1], "largest_force_eV_per_angstrom": 0.08, "relaxation_settled": true, "thickest_mixed_layer_angstrom": 2.8, "contact_atoms": 18, "contact_atoms_over_3.6_angstrom_from_the_semiconductors": 9, "structure_from_the_learned_potential": {"lattice_angstrom": [[6.153, 0.0, 0.0], [3.077, 5.329, 0.0], [0.52, 0.825, 36.7]], "species": ["Ho", "Ho", "Ho", "C", "Ho", "Ho", "Ho", "C", "C", "C", "C", "Si", "Si", "Si", "Si", "Si", "Si", "Si", "C", "C", "C", "C", "Si", "Si", "Si", "Si", "C", "C", "C", "C", "Si", "Si", "Si", "Si", "C", "C", "C", "C", "Si", "Si", "Si", "Si", "C", "C", "C", "C", "Si", "Si", "Si", "Si", "C", "C", "C", "C", "Si", "Si", "Si", "Si", "C", "C", "C", "C", "Si", "Si", "Si", "Ho", "Ho", "Ho", "Ho", "Ho", "Ho", "Ho", "Ho", "Ho", "Ho", "Ho", "Ho"], "cartesian_positions_angstrom": [[2.444, 2.675, -13.029], [5.615, 4.5, -12.996], [5.709, 0.999, -13.015], [6.591, 2.82, -11.686], [4.694, 2.659, -10.21], [7.635, 4.358, -10.206], [1.531, 0.879, -8.713], [6.18, 5.324, -7.233], [9.207, 5.312, -7.234], [7.686, 2.698, -7.241], [4.613, 2.666, -7.23], [4.62, 0.872, -7.773], [3.06, 3.558, -7.779], [6.16, 3.571, -7.761], [0.012, 0.006, -5.376], [1.538, 2.655, -5.381], [6.145, 5.337, -5.376], [4.616, 2.665, -5.312], [4.616, 0.886, -4.716], [6.156, 3.555, -4.717], [1.539, 0.89, -4.719], [3.074, 3.554, -4.716], [4.615, 0.888, -2.831], [6.153, 3.553, -2.831], [1.538, 0.888, -2.831], [3.077, 3.553, -2.831], [3.077, 1.776, -2.204], [4.615, 4.441, -2.204], [6.153, 1.776, -2.204], [7.692, 4.441, -2.204], [3.077, 1.776, -0.317], [4.615, 4.441, -0.317], [6.153, 1.776, -0.317], [7.692, 4.441, -0.317], [0.0, 0.0, 0.307], [1.538, 2.664, 0.307], [6.153, 5.329, 0.307], [4.615, 2.664, 0.307], [0.0, 0.0, 2.2], [1.538, 2.664, 2.2], [6.153, 5.329, 2.2], [4.615, 2.664, 2.2], [3.077, 1.776, 2.831], [4.615, 4.441, 2.831], [6.153, 1.776, 2.831], [7.692, 4.441, 2.831], [3.077, 1.768, 4.719], [4.619, 4.442, 4.719], [6.153, 1.775, 4.731], [7.688, 4.442, 4.719], [4.614, 0.885, 5.357], [6.154, 3.554, 5.352], [1.54, 0.885, 5.354], [3.076, 3.549, 5.333], [3.076, 3.546, 7.207], [6.153, 3.596, 7.254], [1.574, 0.863, 7.259], [4.58, 0.864, 7.262], [4.616, 2.664, 7.832], [7.689, 2.662, 7.832], [3.077, 5.319, 7.834], [3.077, -0.001, 7.926], [4.623, 2.716, 9.7], [7.684, 2.694, 9.699], [3.091, 5.244, 9.701], [3.089, 0.025, 10.434], [6.158, 1.758, 11.904], [3.078, 3.526, 11.939], [2.061, 1.726, 14.808], [5.146, 3.601, 14.798], [8.127, 5.335, 14.788], [6.138, 5.324, 17.717], [6.128, 1.778, 17.709], [3.058, 3.56, 17.708], [2.034, 1.783, 20.636], [5.11, 3.558, 20.66], [8.189, 5.339, 20.658]]}, "structure_relaxed_in_r2scan": {"lattice_angstrom": [[6.153, 0.0, 0.0], [3.077, 5.329, 0.0], [0.388, 0.992, 36.008]], "species": ["Ho", "Ho", "Ho", "C", "Ho", "Ho", "Ho", "C", "C", "C", "C", "Si", "Si", "Si", "Si", "Si", "Si", "Si", "C", "C", "C", "C", "Si", "Si", "Si", "Si", "C", "C", "C", "C", "Si", "Si", "Si", "Si", "C", "C", "C", "C", "Si", "Si", "Si", "Si", "C", "C", "C", "C", "Si", "Si", "Si", "Si", "C", "C", "C", "C", "Si", "Si", "Si", "Si", "C", "C", "C", "C", "Si", "Si", "Si", "Ho", "Ho", "Ho", "Ho", "Ho", "Ho", "Ho", "Ho", "Ho", "Ho", "Ho", "Ho"], "cartesian_positions_angstrom": [[2.515, 2.549, -12.84], [5.775, 4.37, -12.922], [5.874, 0.895, -12.786], [6.67, 2.791, -11.514], [4.723, 2.647, -10.11], [7.623, 4.325, -10.009], [1.524, 0.866, -8.67], [6.188, 5.321, -7.242], [9.211, 5.3, -7.231], [7.692, 2.699, -7.263], [4.617, 2.652, -7.216], [4.632, 0.872, -7.773], [3.084, 3.548, -7.769], [6.146, 3.564, -7.735], [0.01, -0.001, -5.364], [1.54, 2.655, -5.375], [6.152, 5.334, -5.367], [4.616, 2.659, -5.304], [4.62, 0.882, -4.717], [6.159, 3.552, -4.724], [1.542, 0.888, -4.73], [3.075, 3.549, -4.72], [4.615, 0.888, -2.831], [6.153, 3.553, -2.831], [1.538, 0.888, -2.831], [3.077, 3.553, -2.831], [3.077, 1.776, -2.204], [4.615, 4.441, -2.204], [6.153, 1.776, -2.204], [7.692, 4.441, -2.204], [3.077, 1.776, -0.317], [4.615, 4.441, -0.317], [6.153, 1.776, -0.317], [7.692, 4.441, -0.317], [0.0, 0.0, 0.307], [1.538, 2.664, 0.307], [6.153, 5.329, 0.307], [4.615, 2.664, 0.307], [0.0, 0.0, 2.2], [1.538, 2.664, 2.2], [6.153, 5.329, 2.2], [4.615, 2.664, 2.2], [3.077, 1.776, 2.831], [4.615, 4.441, 2.831], [6.153, 1.776, 2.831], [7.692, 4.441, 2.831], [3.076, 1.771, 4.716], [4.619, 4.444, 4.716], [6.153, 1.776, 4.73], [7.688, 4.444, 4.716], [4.612, 0.887, 5.346], [6.154, 3.556, 5.344], [1.541, 0.887, 5.347], [3.077, 3.552, 5.322], [3.078, 3.552, 7.193], [6.153, 3.595, 7.242], [1.574, 0.865, 7.247], [4.577, 0.866, 7.246], [4.614, 2.666, 7.812], [7.694, 2.666, 7.812], [3.075, 5.325, 7.813], [3.076, -0.002, 7.929], [4.582, 2.675, 9.669], [7.741, 2.69, 9.666], [3.06, 5.289, 9.669], [3.068, -0.007, 10.426], [6.164, 1.781, 11.819], [3.076, 3.552, 11.85], [2.077, 1.71, 14.634], [5.162, 3.597, 14.637], [8.143, 5.334, 14.636], [6.154, 5.312, 17.434], [6.132, 1.774, 17.417], [3.087, 3.561, 17.414], [2.042, 1.773, 20.19], [5.104, 3.509, 20.235], [8.249, 5.332, 20.21]]}}], "notes_on_the_results": {"notes": ["in its cell the two crystals have mixed, so the interface isn't abrupt: the barrier there is that of the mixed layer found, and not of the contact's own crystal and face, and the interface energy includes the heat of that reaction, as far as this thin cell and short search let it go", "the search could add or remove atoms at the chemical potentials given, as if from a reservoir, and the interface energy includes what that gained; had the two crystals been their only source, with pure elements left over, the same cells would give 0.79 J/m², or less if those elements reacted in turn"]}, "run_times": ["structure search with the learned potential PET-MAD (77 atoms): 425 s on 16 vCPUs (AMD EPYC).", "r²SCAN relaxation in our DFT code (77 atoms): 175 s on 16 vCPUs (AMD EPYC).", "r²SCAN single point in our DFT code (77 atoms): 192 s on 16 vCPUs (AMD EPYC)."]}